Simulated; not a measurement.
{"material": "amorphous Al₀.₆Hf₀.₄O₁.₂₄N₀.₃₁ on GaN", "family": "amorphous insulators on GaN and silicon carbide", "design": {"channel": "GaN", "host": "Al", "guest": "Hf", "share": 0.4, "nitrogen": 0.2}, "what": "one periodic stack of amorphous Al₀.₆Hf₀.₄O₁.₂₄N₀.₃₁ and GaN(0001), with two interfaces", "formula": "Al28Ga120Hf19H18N136O65", "method": "Quenched from the melt with the learned potential PET-MAD, and partly relaxed in r²SCAN with the channel's inner planes held. The barriers use this stack's line-up, HSE06 edges for the channel, and dielectric-dependent PBE0 edges for the vibrating glass. The channel is two mirrored halves, whose backs are capped with hydrogen and face each other across a gap.", "check_against_measurements": {"summary": "Barriers for holes were compared with 18 photoemission values from three groups, mostly of simple oxides on GaN. A change of insulator within one group's values was 0.63 eV off, against 1.03 eV for predicting no change, but among the metal oxides alone it was hardly better than predicting no change. Barriers for electrons failed the same check (1.6 eV off, no better than no change), and oxynitrides, the interface's own dipole and the other properties are unchecked.", "properties": {"barrier for holes": {"bar": "missed, with an error in a change of 0.63 eV, where 0.5 was allowed and predicting no change gives 1.03", "least_change_taken_as_resolved": "0.65 eV"}}, "failed": {"barrier for electrons": "an error in a change of 1.63 eV, against a bar of 0.50 and 1.60 for predicting no change"}}, "known_limit": "Against 12 measured cases on GaN and SiC, ten of this method's conduction edges were within about 0.8 eV, as often high as low. MgO's was about 3 eV too low, and that of an oxide of Al and Ti 1.5 eV too high. So a change in the barrier for electrons between insulators was no better than predicting none.", "caveats": ["By our own rule, a cell is partly crystallised if its cations' strongest Bragg peak is over half a perfect crystal's. Glassy ones have 0.15 to 0.4 of it, and some lie between.", "The hybrid's gaps of these glasses can miss those of real films by about 2 eV either way. Silica's is 9.9 eV against a measured 8.9 (Afanas'ev and Stesmans, 2000), and MgO's barriers on GaN are 2.3 eV for holes and 0.1 for electrons, against a measured 1.2 and 2.8 (Supardan and colleagues, 2019)."], "against_photoemission": "This very pair wasn't compared. In the check's Al₂O₃ on GaN, the insulator's conduction edge over the channel's valence edge is 0.13 eV above the median of 3 series of measurements (whose values span 0.8 eV), and the barrier for holes is within 0.1 eV of the median of 2 series of measurements (whose values span 0.8 eV). In the check's Al₀.₆₄Ti₀.₃₆O₁.₆₈ on GaN, the insulator's conduction edge over the channel's valence edge is 1.55 eV above one group's measured value, and the barrier for holes is 0.66 eV above one group's measured value. Nitrogen moves the valence edge, and this design may miss by another amount.", "quench_ps": 13.8, "partly_crystallised": false, "strongest_bragg_peak_of_the_cations": 0.261, "barriers_ev": {"electrons": 2.554, "holes": -0.193}, "r2scan_gap_at_one_k_point_ev": 1.516, "largest_force_left_ev_angstrom": 0.118, "structure_from_learned_potential": {"lattice_angstrom": [[9.567, 5.524, 0.0], [-9.567, 5.524, 0.0], [0.0, 0.0, 46.197]], "sites_fractional": [["Ga", 0.003, 0.5007, 0.6061], ["Ga", 0.1627, 0.8362, 0.6044], ["Ga", 0.9978, 0.9999, 0.599], ["Ga", 0.1669, 0.333, 0.6097], ["Ga", 0.3344, 0.6664, 0.6087], ["Ga", 0.3287, 0.1664, 0.6076], ["Ga", 0.5033, 0.502, 0.6063], ["Ga", 0.6639, 0.834, 0.6073], ["Ga", 0.4956, 0.0057, 0.6086], ["Ga", 0.6667, 0.3371, 0.6099], ["Ga", 0.8341, 0.671, 0.6038], ["Ga", 0.832, 0.1701, 0.6085], ["N", 0.1691, 0.6697, 0.5941], ["N", 0.3316, 0.0029, 0.593], ["N", 0.1648, 0.1687, 0.5934], ["N", 0.3328, 0.4989, 0.5942], ["N", 0.4967, 0.8376, 0.5949], ["N", 0.498, 0.3317, 0.5942], ["N", 0.666, 0.6708, 0.5921], ["N", 0.8304, 0.0014, 0.5937], ["N", 0.6633, 0.1691, 0.5943], ["N", 0.8341, 0.5001, 0.5935], ["N", 0.9979, 0.8351, 0.5901], ["N", 0.0021, 0.3324, 0.5937], ["Ga", 0.1675, 0.6665, 0.5511], ["Ga", 0.3342, 0.0011, 0.5508], ["Ga", 0.1687, 0.1694, 0.5503], ["Ga", 0.3331, 0.4998, 0.5516], ["Ga", 0.4988, 0.8341, 0.5518], ["Ga", 0.5007, 0.3332, 0.5515], ["Ga", 0.6661, 0.6672, 0.5503], ["Ga", 0.8307, 0.0002, 0.5504], ["Ga", 0.6657, 0.1672, 0.5518], ["Ga", 0.8328, 0.4985, 0.551], ["Ga", 0.9998, 0.8323, 0.5486], ["Ga", 0.0006, 0.3327, 0.5514], ["N", 0.0, 0.5, 0.5373], ["N", 0.1667, 0.8333, 0.5373], ["N", 0.0, 0.0, 0.5373], ["N", 0.1667, 0.3333, 0.5373], ["N", 0.3333, 0.6667, 0.5373], ["N", 0.3333, 0.1667, 0.5373], ["N", 0.5, 0.5, 0.5373], ["N", 0.6667, 0.8333, 0.5373], ["N", 0.5, 0.0, 0.5373], ["N", 0.6667, 0.3333, 0.5373], ["N", 0.8333, 0.6667, 0.5373], ["N", 0.8333, 0.1667, 0.5373], ["Ga", 0.0, 0.5, 0.4949], ["Ga", 0.1667, 0.8333, 0.4949], ["Ga", 0.0, 0.0, 0.4949], ["Ga", 0.1667, 0.3333, 0.4949], ["Ga", 0.3333, 0.6667, 0.4949], ["Ga", 0.3333, 0.1667, 0.4949], ["Ga", 0.5, 0.5, 0.4949], ["Ga", 0.6667, 0.8333, 0.4949], ["Ga", 0.5, 0.0, 0.4949], ["Ga", 0.6667, 0.3333, 0.4949], ["Ga", 0.8333, 0.6667, 0.4949], ["Ga", 0.8333, 0.1667, 0.4949], ["N", 0.1667, 0.6667, 0.4811], ["N", 0.3333, 1.0, 0.4811], ["N", 0.1667, 0.1667, 0.4811], ["N", 0.3333, 0.5, 0.4811], ["N", 0.5, 0.8333, 0.4811], ["N", 0.5, 0.3333, 0.4811], ["N", 0.6667, 0.6667, 0.4811], ["N", 0.8333, 1.0, 0.4811], ["N", 0.6667, 0.1667, 0.4811], ["N", 0.8333, 0.5, 0.4811], ["N", 0.0, 0.8333, 0.4811], ["N", 1.0, 0.3333, 0.4811], ["Ga", 0.1667, 0.6667, 0.4387], ["Ga", 0.3333, 1.0, 0.4387], ["Ga", 0.1667, 0.1667, 0.4387], ["Ga", 0.3333, 0.5, 0.4387], ["Ga", 0.5, 0.8333, 0.4387], ["Ga", 0.5, 0.3333, 0.4387], ["Ga", 0.6667, 0.6667, 0.4387], ["Ga", 0.8333, 1.0, 0.4387], ["Ga", 0.6667, 0.1667, 0.4387], ["Ga", 0.8333, 0.5, 0.4387], ["Ga", 0.0, 0.8333, 0.4387], ["Ga", 1.0, 0.3333, 0.4387], ["N", 0.0, 0.5, 0.4248], ["N", 0.1667, 0.8333, 0.4248], ["N", 0.0, 0.0, 0.4248], ["N", 0.1667, 0.3333, 0.4248], ["N", 0.3333, 0.6667, 0.4248], ["N", 0.3333, 0.1667, 0.4248], ["N", 0.5, 0.5, 0.4248], ["N", 0.6667, 0.8333, 0.4248], ["N", 0.5, 0.0, 0.4248], ["N", 0.6667, 0.3333, 0.4248], ["N", 0.8333, 0.6667, 0.4248], ["N", 0.8333, 0.1667, 0.4248], ["Ga", 0.0, 0.5, 0.3825], ["Ga", 0.1667, 0.8333, 0.3825], ["Ga", 0.0, 0.0, 0.3825], ["Ga", 0.1667, 0.3333, 0.3825], ["Ga", 0.3333, 0.6667, 0.3825], ["Ga", 0.3333, 0.1667, 0.3825], ["Ga", 0.5, 0.5, 0.3825], ["Ga", 0.6667, 0.8333, 0.3825], ["Ga", 0.5, 0.0, 0.3825], ["Ga", 0.6667, 0.3333, 0.3825], ["Ga", 0.8333, 0.6667, 0.3825], ["Ga", 0.8333, 0.1667, 0.3825], ["N", 0.1667, 0.6667, 0.3686], ["N", 0.3333, 1.0, 0.3686], ["N", 0.1667, 0.1667, 0.3686], ["N", 0.3333, 0.5, 0.3686], ["N", 0.5, 0.8333, 0.3686], ["N", 0.5, 0.3333, 0.3686], ["N", 0.6667, 0.6667, 0.3686], ["N", 0.8333, 1.0, 0.3686], ["N", 0.6667, 0.1667, 0.3686], ["N", 0.8333, 0.5, 0.3686], ["N", 0.0, 0.8333, 0.3686], ["N", 1.0, 0.3333, 0.3686], ["H", 0.3333, 1.0, 0.3465], ["H", 0.1667, 0.1667, 0.3465], ["H", 0.3333, 0.5, 0.3465], ["H", 0.5, 0.8333, 0.3465], ["H", 0.6667, 0.6667, 0.3465], ["H", 0.6667, 0.1667, 0.3465], ["H", 0.8333, 0.5, 0.3465], ["H", 0.0, 0.8333, 0.3465], ["H", 1.0, 0.3333, 0.3465], ["Ga", 0.9999, 0.5029, 0.0014], ["Ga", 0.1653, 0.8314, 0.001], ["Ga", 0.0073, 0.0052, 0.0009], ["Ga", 0.1699, 0.3351, 0.0003], ["Ga", 0.3281, 0.6682, 0.9993], ["Ga", 0.3319, 0.1706, 0.9999], ["Ga", 0.5006, 0.5074, 0.9989], ["Ga", 0.6658, 0.8358, 0.0016], ["Ga", 0.4978, 0.0045, 0.0025], ["Ga", 0.6677, 0.3371, 0.0006], ["Ga", 0.8336, 0.6722, 0.9993], ["Ga", 0.8357, 0.1727, 0.0023], ["N", 0.1652, 0.6661, 0.0152], ["N", 0.3297, 0.0021, 0.0143], ["N", 0.1694, 0.1703, 0.0152], ["N", 0.3345, 0.5056, 0.0137], ["N", 0.4971, 0.8352, 0.0136], ["N", 0.5015, 0.3391, 0.0127], ["N", 0.6673, 0.6702, 0.0142], ["N", 0.8358, 0.0034, 0.0135], ["N", 0.667, 0.1705, 0.0149], ["N", 0.832, 0.504, 0.0135], ["N", 0.9996, 0.8352, 0.0143], ["N", 0.004, 0.3375, 0.0145], ["Ga", 0.167, 0.6666, 0.0568], ["Ga", 0.3321, 0.0002, 0.0565], ["Ga", 0.1672, 0.1672, 0.0568], ["Ga", 0.3337, 0.5009, 0.0559], ["Ga", 0.499, 0.8328, 0.0563], ["Ga", 0.5, 0.3343, 0.0558], ["Ga", 0.6668, 0.6665, 0.0562], ["Ga", 0.8341, 0.0003, 0.0563], ["Ga", 0.6668, 0.1674, 0.0569], ["Ga", 0.8332, 0.5009, 0.0562], ["Ga", 0.9998, 0.8333, 0.0563], ["Ga", 0.0015, 0.3344, 0.0566], ["N", 0.0, 0.5, 0.0701], ["N", 0.1667, 0.8333, 0.0701], ["N", 0.0, 0.0, 0.0701], ["N", 0.1667, 0.3333, 0.0701], ["N", 0.3333, 0.6667, 0.0701], ["N", 0.3333, 0.1667, 0.0701], ["N", 0.5, 0.5, 0.0701], ["N", 0.6667, 0.8333, 0.0701], ["N", 0.5, 0.0, 0.0701], ["N", 0.6667, 0.3333, 0.0701], ["N", 0.8333, 0.6667, 0.0701], ["N", 0.8333, 0.1667, 0.0701], ["Ga", 0.0, 0.5, 0.1124], ["Ga", 0.1667, 0.8333, 0.1124], ["Ga", 0.0, 0.0, 0.1124], ["Ga", 0.1667, 0.3333, 0.1124], ["Ga", 0.3333, 0.6667, 0.1124], ["Ga", 0.3333, 0.1667, 0.1124], ["Ga", 0.5, 0.5, 0.1124], ["Ga", 0.6667, 0.8333, 0.1124], ["Ga", 0.5, 0.0, 0.1124], ["Ga", 0.6667, 0.3333, 0.1124], ["Ga", 0.8333, 0.6667, 0.1124], ["Ga", 0.8333, 0.1667, 0.1124], ["N", 0.1667, 0.6667, 0.1263], ["N", 0.3333, 1.0, 0.1263], ["N", 0.1667, 0.1667, 0.1263], ["N", 0.3333, 0.5, 0.1263], ["N", 0.5, 0.8333, 0.1263], ["N", 0.5, 0.3333, 0.1263], ["N", 0.6667, 0.6667, 0.1263], ["N", 0.8333, 1.0, 0.1263], ["N", 0.6667, 0.1667, 0.1263], ["N", 0.8333, 0.5, 0.1263], ["N", 0.0, 0.8333, 0.1263], ["N", 1.0, 0.3333, 0.1263], ["Ga", 0.1667, 0.6667, 0.1687], ["Ga", 0.3333, 1.0, 0.1687], ["Ga", 0.1667, 0.1667, 0.1687], ["Ga", 0.3333, 0.5, 0.1687], ["Ga", 0.5, 0.8333, 0.1687], ["Ga", 0.5, 0.3333, 0.1687], ["Ga", 0.6667, 0.6667, 0.1687], ["Ga", 0.8333, 1.0, 0.1687], ["Ga", 0.6667, 0.1667, 0.1687], ["Ga", 0.8333, 0.5, 0.1687], ["Ga", 0.0, 0.8333, 0.1687], ["Ga", 1.0, 0.3333, 0.1687], ["N", 0.0, 0.5, 0.1825], ["N", 0.1667, 0.8333, 0.1825], ["N", 0.0, 0.0, 0.1825], ["N", 0.1667, 0.3333, 0.1825], ["N", 0.3333, 0.6667, 0.1825], ["N", 0.3333, 0.1667, 0.1825], ["N", 0.5, 0.5, 0.1825], ["N", 0.6667, 0.8333, 0.1825], ["N", 0.5, 0.0, 0.1825], ["N", 0.6667, 0.3333, 0.1825], ["N", 0.8333, 0.6667, 0.1825], ["N", 0.8333, 0.1667, 0.1825], ["Ga", 0.0, 0.5, 0.2249], ["Ga", 0.1667, 0.8333, 0.2249], ["Ga", 0.0, 0.0, 0.2249], ["Ga", 0.1667, 0.3333, 0.2249], ["Ga", 0.3333, 0.6667, 0.2249], ["Ga", 0.3333, 0.1667, 0.2249], ["Ga", 0.5, 0.5, 0.2249], ["Ga", 0.6667, 0.8333, 0.2249], ["Ga", 0.5, 0.0, 0.2249], ["Ga", 0.6667, 0.3333, 0.2249], ["Ga", 0.8333, 0.6667, 0.2249], ["Ga", 0.8333, 0.1667, 0.2249], ["N", 0.1667, 0.6667, 0.2387], ["N", 0.3333, 1.0, 0.2387], ["N", 0.1667, 0.1667, 0.2387], ["N", 0.3333, 0.5, 0.2387], ["N", 0.5, 0.8333, 0.2387], ["N", 0.5, 0.3333, 0.2387], ["N", 0.6667, 0.6667, 0.2387], ["N", 0.8333, 1.0, 0.2387], ["N", 0.6667, 0.1667, 0.2387], ["N", 0.8333, 0.5, 0.2387], ["N", 0.0, 0.8333, 0.2387], ["N", 1.0, 0.3333, 0.2387], ["H", 0.3333, 1.0, 0.2608], ["H", 0.1667, 0.1667, 0.2608], ["H", 0.3333, 0.5, 0.2608], ["H", 0.5, 0.8333, 0.2608], ["H", 0.6667, 0.6667, 0.2608], ["H", 0.6667, 0.1667, 0.2608], ["H", 0.8333, 0.5, 0.2608], ["H", 0.0, 0.8333, 0.2608], ["H", 1.0, 0.3333, 0.2608], ["Hf", 0.0275, 0.3141, 0.7822], ["O", 0.0655, 0.6657, 0.7384], ["Hf", 0.0179, 0.8296, 0.9341], ["N", 0.9021, 0.611, 0.7985], ["O", 0.1444, 0.1425, 0.7071], ["O", 0.5612, 0.8164, 0.7001], ["Hf", 0.2973, 0.264, 0.6837], ["Hf", 0.7368, 0.4159, 0.7758], ["O", 0.8107, 0.1305, 0.8023], ["O", 0.4918, 0.0211, 0.9622], ["O", 0.0156, 0.3187, 0.8655], ["N", 0.6662, 0.1604, 0.6983], ["O", 0.9474, 0.5068, 0.854], ["O", 0.3058, 0.325, 0.9131], ["O", 0.7265, 0.5052, 0.7421], ["Al", 0.9668, 0.0168, 0.8862], ["N", 0.0206, 0.1602, 0.9138], ["O", 0.354, 0.8462, 0.9055], ["Hf", 0.8543, 0.3495, 0.6697], ["O", 0.6391, 0.5607, 0.9025], ["O", 0.342, 0.317, 0.8403], ["Al", 0.5001, 0.1058, 0.7264], ["N", 0.896, 0.3669, 0.7598], ["O", 0.3412, 0.638, 0.6489], ["O", 0.3076, 0.6723, 0.959], ["O", 0.8558, 0.8549, 0.811], ["N", 0.1165, 0.4814, 0.8124], ["Al", 0.7177, 0.5436, 0.663], ["Hf", 0.3122, 0.9195, 0.8218], ["Al", 0.4994, 0.1765, 0.9469], ["O", 0.5651, 0.3811, 0.7955], ["Al", 0.0524, 0.6057, 0.8211], ["O", 0.3831, 0.5288, 0.8101], ["N", 0.417, 0.1682, 0.6972], ["Hf", 0.6808, 0.6962, 0.9318], ["Al", 0.0358, 0.3283, 0.9034], ["O", 0.4815, 0.6946, 0.9142], ["N", 0.8159, 0.1719, 0.6484], ["Al", 0.0046, 0.7678, 0.6694], ["O", 0.2052, 0.3261, 0.962], ["O", 0.6699, 0.313, 0.9589], ["O", 0.1831, 0.8483, 0.6896], ["O", 0.0782, 0.0579, 0.8559], ["Al", 0.2327, 0.7895, 0.7194], ["Hf", 0.8474, 0.0321, 0.938], ["O", 0.6468, 0.8355, 0.6472], ["N", 0.199, 0.746, 0.7925], ["O", 0.1551, 0.4899, 0.9206], ["O", 0.8522, 0.6895, 0.6429], ["O", 0.3825, 0.9303, 0.7329], ["O", 0.2969, 0.5666, 0.8677], ["O", 0.5483, 0.5233, 0.6452], ["O", 0.8269, 0.0035, 0.8628], ["O", 0.969, 0.1522, 0.752], ["Al", 0.0444, 0.4927, 0.7348], ["O", 0.6717, 0.9933, 0.7522], ["O", 0.8858, 0.5891, 0.6864], ["O", 0.8742, 0.336, 0.9089], ["O", 0.9471, 0.8553, 0.6938], ["Hf", 0.2031, 0.4057, 0.8418], ["N", 0.6774, 0.999, 0.914], ["O", 0.4945, 0.975, 0.8041], ["Al", 0.5501, 0.194, 0.873], ["O", 0.6402, 0.5727, 0.836], ["Hf", 0.1772, 0.4837, 0.674], ["Hf", 0.9157, 0.0424, 0.8236], ["Hf", 0.9744, 0.9959, 0.7273], ["O", 0.3493, 0.1788, 0.9597], ["O", 0.0268, 0.4891, 0.6463], ["Al", 0.6708, 0.9984, 0.874], ["O", 0.4877, 0.1413, 0.9102], ["Hf", 0.8165, 0.19, 0.7317], ["O", 0.8287, 0.6954, 0.9594], ["O", 0.9801, 0.4918, 0.9611], ["N", 0.0445, 0.6892, 0.9114], ["N", 0.9894, 0.3745, 0.7026], ["O", 0.6223, 0.19, 0.7583], ["N", 0.1863, 0.4742, 0.7557], ["N", 0.3682, 0.0684, 0.8603], ["O", 0.6799, 0.3735, 0.8705], ["O", 0.5109, 0.5482, 0.9595], ["O", 0.1847, 0.0095, 0.9156], ["Al", 0.2532, 0.1296, 0.8416], ["O", 0.5185, 0.8618, 0.8598], ["Al", 0.3201, 0.9926, 0.8971], ["Hf", 0.5054, 0.8759, 0.9362], ["O", 0.4534, 0.6873, 0.7527], ["Al", 0.1887, 0.1756, 0.936], ["Al", 0.555, 0.194, 0.6715], ["O", 0.76, 0.81, 0.7372], ["Al", 0.4017, 0.731, 0.8818], ["N", 0.3499, 0.4742, 0.6967], ["Al", 0.4837, 0.446, 0.8179], ["Al", 0.6989, 0.5421, 0.8697], ["Al", 0.3276, 0.559, 0.7289], ["Al", 0.8368, 0.3382, 0.9458], ["O", 0.0327, 0.0227, 0.9611], ["O", 0.2981, 0.1478, 0.6476], ["O", 0.8425, 0.0476, 0.7037], ["O", 0.0034, 0.8522, 0.7515], ["Al", 0.6415, 0.0654, 0.7839], ["O", 0.2335, 0.0323, 0.8097], ["O", 0.1373, 0.7867, 0.9626], ["Hf", 0.3329, 0.4869, 0.9334], ["N", 0.8637, 0.869, 0.914], ["Hf", 0.2942, 0.6214, 0.7875], ["Hf", 0.5162, 0.6521, 0.673], ["Hf", 0.8269, 0.6829, 0.7213], ["Al", 0.6102, 0.8265, 0.7374], ["Al", 0.0474, 0.742, 0.7725], ["O", 0.845, 0.1938, 0.9622], ["O", 0.0906, 0.2206, 0.8119], ["Al", 0.1292, 0.6299, 0.9395], ["O", 0.4652, 0.028, 0.6501], ["N", 0.6763, 0.359, 0.652], ["Al", 0.0123, 0.6689, 0.8734], ["O", 0.2426, 0.6378, 0.7081], ["O", 0.8694, 0.689, 0.8608], ["O", 0.1394, 0.8699, 0.642], ["O", 0.1492, 0.7547, 0.8477], ["O", 0.6641, 0.8525, 0.9611], ["Al", 0.8403, 0.3408, 0.8699], ["Hf", 0.6989, 0.0056, 0.675], ["Al", 0.8209, 0.6911, 0.8228], ["O", 0.186, 0.3306, 0.6505], ["O", 0.6928, 0.1638, 0.8639], ["O", 0.664, 0.6156, 0.6922], ["Al", 0.2888, 0.9916, 0.6654]]}, "structure_after_r2scan": {"lattice_angstrom": [[9.567, 5.524, 0.0], [-9.567, 5.524, 0.0], [0.0, 0.0, 46.197]], "sites_fractional": [["Ga", 0.0038, 0.4984, 0.6067], ["Ga", 0.1644, 0.8356, 0.6049], ["Ga", 0.9994, 0.998, 0.6002], ["Ga", 0.1683, 0.3309, 0.6098], ["Ga", 0.3357, 0.6641, 0.6092], ["Ga", 0.3305, 0.1643, 0.6074], ["Ga", 0.5044, 0.5001, 0.6062], ["Ga", 0.665, 0.8317, 0.6072], ["Ga", 0.4968, 0.003, 0.6087], ["Ga", 0.6669, 0.334, 0.6101], ["Ga", 0.8351, 0.6687, 0.604], ["Ga", 0.8333, 0.1685, 0.6088], ["N", 0.17, 0.6684, 0.5944], ["N", 0.3332, 0.0009, 0.5927], ["N", 0.1659, 0.1666, 0.5933], ["N", 0.3341, 0.4973, 0.594], ["N", 0.4976, 0.8352, 0.5947], ["N", 0.4991, 0.3301, 0.5939], ["N", 0.6677, 0.6692, 0.5919], ["N", 0.8321, 0.9996, 0.5936], ["N", 0.6641, 0.1669, 0.5941], ["N", 0.8351, 0.4977, 0.5935], ["N", 0.9991, 0.8335, 0.5902], ["N", 0.0037, 0.3312, 0.5936], ["Ga", 0.1676, 0.6664, 0.5516], ["Ga", 0.3345, 0.0008, 0.551], ["Ga", 0.1685, 0.169, 0.5506], ["Ga", 0.3332, 0.4996, 0.5518], ["Ga", 0.4988, 0.8339, 0.552], ["Ga", 0.5007, 0.3329, 0.5517], ["Ga", 0.6664, 0.6672, 0.5505], ["Ga", 0.8313, 0.0002, 0.5508], ["Ga", 0.6657, 0.167, 0.5521], ["Ga", 0.833, 0.4982, 0.5514], ["Ga", 0.9998, 0.8324, 0.549], ["Ga", 0.0007, 0.3326, 0.5517], ["N", 0.0, 0.5, 0.5373], ["N", 0.1667, 0.8333, 0.5373], ["N", 0.0, 0.0, 0.5373], ["N", 0.1667, 0.3333, 0.5373], ["N", 0.3333, 0.6667, 0.5373], ["N", 0.3333, 0.1667, 0.5373], ["N", 0.5, 0.5, 0.5373], ["N", 0.6667, 0.8333, 0.5373], ["N", 0.5, 0.0, 0.5373], ["N", 0.6667, 0.3333, 0.5373], ["N", 0.8333, 0.6667, 0.5373], ["N", 0.8333, 0.1667, 0.5373], ["Ga", 0.0, 0.5, 0.4949], ["Ga", 0.1667, 0.8333, 0.4949], ["Ga", 0.0, 0.0, 0.4949], ["Ga", 0.1667, 0.3333, 0.4949], ["Ga", 0.3333, 0.6667, 0.4949], ["Ga", 0.3333, 0.1667, 0.4949], ["Ga", 0.5, 0.5, 0.4949], ["Ga", 0.6667, 0.8333, 0.4949], ["Ga", 0.5, 0.0, 0.4949], ["Ga", 0.6667, 0.3333, 0.4949], ["Ga", 0.8333, 0.6667, 0.4949], ["Ga", 0.8333, 0.1667, 0.4949], ["N", 0.1667, 0.6667, 0.4811], ["N", 0.3333, 1.0, 0.4811], ["N", 0.1667, 0.1667, 0.4811], ["N", 0.3333, 0.5, 0.4811], ["N", 0.5, 0.8333, 0.4811], ["N", 0.5, 0.3333, 0.4811], ["N", 0.6667, 0.6667, 0.4811], ["N", 0.8333, 1.0, 0.4811], ["N", 0.6667, 0.1667, 0.4811], ["N", 0.8333, 0.5, 0.4811], ["N", 0.0, 0.8333, 0.4811], ["N", 1.0, 0.3333, 0.4811], ["Ga", 0.1667, 0.6667, 0.4387], ["Ga", 0.3333, 1.0, 0.4387], ["Ga", 0.1667, 0.1667, 0.4387], ["Ga", 0.3333, 0.5, 0.4387], ["Ga", 0.5, 0.8333, 0.4387], ["Ga", 0.5, 0.3333, 0.4387], ["Ga", 0.6667, 0.6667, 0.4387], ["Ga", 0.8333, 1.0, 0.4387], ["Ga", 0.6667, 0.1667, 0.4387], ["Ga", 0.8333, 0.5, 0.4387], ["Ga", 0.0, 0.8333, 0.4387], ["Ga", 1.0, 0.3333, 0.4387], ["N", 0.0, 0.5, 0.4248], ["N", 0.1667, 0.8333, 0.4248], ["N", 0.0, 0.0, 0.4248], ["N", 0.1667, 0.3333, 0.4248], ["N", 0.3333, 0.6667, 0.4248], ["N", 0.3333, 0.1667, 0.4248], ["N", 0.5, 0.5, 0.4248], ["N", 0.6667, 0.8333, 0.4248], ["N", 0.5, 0.0, 0.4248], ["N", 0.6667, 0.3333, 0.4248], ["N", 0.8333, 0.6667, 0.4248], ["N", 0.8333, 0.1667, 0.4248], ["Ga", 0.0, 0.5, 0.3825], ["Ga", 0.1667, 0.8333, 0.3825], ["Ga", 0.0, 0.0, 0.3825], ["Ga", 0.1667, 0.3333, 0.3825], ["Ga", 0.3333, 0.6667, 0.3825], ["Ga", 0.3333, 0.1667, 0.3825], ["Ga", 0.5, 0.5, 0.3825], ["Ga", 0.6667, 0.8333, 0.3825], ["Ga", 0.5, 0.0, 0.3825], ["Ga", 0.6667, 0.3333, 0.3825], ["Ga", 0.8333, 0.6667, 0.3825], ["Ga", 0.8333, 0.1667, 0.3825], ["N", 0.1667, 0.6667, 0.3686], ["N", 0.3333, 1.0, 0.3686], ["N", 0.1667, 0.1667, 0.3686], ["N", 0.3333, 0.5, 0.3686], ["N", 0.5, 0.8333, 0.3686], ["N", 0.5, 0.3333, 0.3686], ["N", 0.6667, 0.6667, 0.3686], ["N", 0.8333, 1.0, 0.3686], ["N", 0.6667, 0.1667, 0.3686], ["N", 0.8333, 0.5, 0.3686], ["N", 0.0, 0.8333, 0.3686], ["N", 1.0, 0.3333, 0.3686], ["H", 0.3333, 1.0, 0.3465], ["H", 0.1667, 0.1667, 0.3465], ["H", 0.3333, 0.5, 0.3465], ["H", 0.5, 0.8333, 0.3465], ["H", 0.6667, 0.6667, 0.3465], ["H", 0.6667, 0.1667, 0.3465], ["H", 0.8333, 0.5, 0.3465], ["H", 0.0, 0.8333, 0.3465], ["H", 1.0, 0.3333, 0.3465], ["Ga", 0.9998, 0.5, 0.001], ["Ga", 0.1647, 0.828, 0.0006], ["Ga", 0.008, 0.0022, 0.0006], ["Ga", 0.1702, 0.332, 0.0], ["Ga", 0.3277, 0.6646, 0.999], ["Ga", 0.332, 0.1675, 0.9996], ["Ga", 0.5009, 0.5047, 0.9987], ["Ga", 0.666, 0.8329, 0.0013], ["Ga", 0.4978, 0.0011, 0.0022], ["Ga", 0.6676, 0.334, 0.0001], ["Ga", 0.8334, 0.6693, 0.9991], ["Ga", 0.8357, 0.1695, 0.002], ["N", 0.165, 0.6632, 0.0151], ["N", 0.3297, 0.9991, 0.0141], ["N", 0.17, 0.1677, 0.0151], ["N", 0.3346, 0.5026, 0.0137], ["N", 0.4973, 0.8323, 0.0135], ["N", 0.5017, 0.3364, 0.0127], ["N", 0.6675, 0.6678, 0.0141], ["N", 0.8363, 0.0009, 0.0134], ["N", 0.667, 0.1679, 0.0147], ["N", 0.8318, 0.501, 0.0133], ["N", 0.9997, 0.8323, 0.0142], ["N", 0.0041, 0.3349, 0.0143], ["Ga", 0.1669, 0.6663, 0.0566], ["Ga", 0.332, 0.9999, 0.0562], ["Ga", 0.1673, 0.167, 0.0566], ["Ga", 0.3336, 0.5007, 0.0557], ["Ga", 0.4989, 0.8325, 0.0561], ["Ga", 0.5001, 0.3341, 0.0555], ["Ga", 0.6668, 0.6663, 0.056], ["Ga", 0.8342, 0.0001, 0.0561], ["Ga", 0.6668, 0.1672, 0.0567], ["Ga", 0.8331, 0.5006, 0.0559], ["Ga", 0.9998, 0.833, 0.0561], ["Ga", 0.0016, 0.3342, 0.0563], ["N", 0.0, 0.5, 0.0701], ["N", 0.1667, 0.8333, 0.0701], ["N", 0.0, 0.0, 0.0701], ["N", 0.1667, 0.3333, 0.0701], ["N", 0.3333, 0.6667, 0.0701], ["N", 0.3333, 0.1667, 0.0701], ["N", 0.5, 0.5, 0.0701], ["N", 0.6667, 0.8333, 0.0701], ["N", 0.5, 0.0, 0.0701], ["N", 0.6667, 0.3333, 0.0701], ["N", 0.8333, 0.6667, 0.0701], ["N", 0.8333, 0.1667, 0.0701], ["Ga", 0.0, 0.5, 0.1124], ["Ga", 0.1667, 0.8333, 0.1124], ["Ga", 0.0, 0.0, 0.1124], ["Ga", 0.1667, 0.3333, 0.1124], ["Ga", 0.3333, 0.6667, 0.1124], ["Ga", 0.3333, 0.1667, 0.1124], ["Ga", 0.5, 0.5, 0.1124], ["Ga", 0.6667, 0.8333, 0.1124], ["Ga", 0.5, 0.0, 0.1124], ["Ga", 0.6667, 0.3333, 0.1124], ["Ga", 0.8333, 0.6667, 0.1124], ["Ga", 0.8333, 0.1667, 0.1124], ["N", 0.1667, 0.6667, 0.1263], ["N", 0.3333, 1.0, 0.1263], ["N", 0.1667, 0.1667, 0.1263], ["N", 0.3333, 0.5, 0.1263], ["N", 0.5, 0.8333, 0.1263], ["N", 0.5, 0.3333, 0.1263], ["N", 0.6667, 0.6667, 0.1263], ["N", 0.8333, 1.0, 0.1263], ["N", 0.6667, 0.1667, 0.1263], ["N", 0.8333, 0.5, 0.1263], ["N", 0.0, 0.8333, 0.1263], ["N", 1.0, 0.3333, 0.1263], ["Ga", 0.1667, 0.6667, 0.1687], ["Ga", 0.3333, 1.0, 0.1687], ["Ga", 0.1667, 0.1667, 0.1687], ["Ga", 0.3333, 0.5, 0.1687], ["Ga", 0.5, 0.8333, 0.1687], ["Ga", 0.5, 0.3333, 0.1687], ["Ga", 0.6667, 0.6667, 0.1687], ["Ga", 0.8333, 1.0, 0.1687], ["Ga", 0.6667, 0.1667, 0.1687], ["Ga", 0.8333, 0.5, 0.1687], ["Ga", 0.0, 0.8333, 0.1687], ["Ga", 1.0, 0.3333, 0.1687], ["N", 0.0, 0.5, 0.1825], ["N", 0.1667, 0.8333, 0.1825], ["N", 0.0, 0.0, 0.1825], ["N", 0.1667, 0.3333, 0.1825], ["N", 0.3333, 0.6667, 0.1825], ["N", 0.3333, 0.1667, 0.1825], ["N", 0.5, 0.5, 0.1825], ["N", 0.6667, 0.8333, 0.1825], ["N", 0.5, 0.0, 0.1825], ["N", 0.6667, 0.3333, 0.1825], ["N", 0.8333, 0.6667, 0.1825], ["N", 0.8333, 0.1667, 0.1825], ["Ga", 0.0, 0.5, 0.2249], ["Ga", 0.1667, 0.8333, 0.2249], ["Ga", 0.0, 0.0, 0.2249], ["Ga", 0.1667, 0.3333, 0.2249], ["Ga", 0.3333, 0.6667, 0.2249], ["Ga", 0.3333, 0.1667, 0.2249], ["Ga", 0.5, 0.5, 0.2249], ["Ga", 0.6667, 0.8333, 0.2249], ["Ga", 0.5, 0.0, 0.2249], ["Ga", 0.6667, 0.3333, 0.2249], ["Ga", 0.8333, 0.6667, 0.2249], ["Ga", 0.8333, 0.1667, 0.2249], ["N", 0.1667, 0.6667, 0.2387], ["N", 0.3333, 1.0, 0.2387], ["N", 0.1667, 0.1667, 0.2387], ["N", 0.3333, 0.5, 0.2387], ["N", 0.5, 0.8333, 0.2387], ["N", 0.5, 0.3333, 0.2387], ["N", 0.6667, 0.6667, 0.2387], ["N", 0.8333, 1.0, 0.2387], ["N", 0.6667, 0.1667, 0.2387], ["N", 0.8333, 0.5, 0.2387], ["N", 0.0, 0.8333, 0.2387], ["N", 1.0, 0.3333, 0.2387], ["H", 0.3333, 1.0, 0.2608], ["H", 0.1667, 0.1667, 0.2608], ["H", 0.3333, 0.5, 0.2608], ["H", 0.5, 0.8333, 0.2608], ["H", 0.6667, 0.6667, 0.2608], ["H", 0.6667, 0.1667, 0.2608], ["H", 0.8333, 0.5, 0.2608], ["H", 0.0, 0.8333, 0.2608], ["H", 1.0, 0.3333, 0.2608], ["Hf", 0.0306, 0.3038, 0.7823], ["O", 0.066, 0.6537, 0.7376], ["Hf", 0.0174, 0.8206, 0.9335], ["N", 0.902, 0.5986, 0.7977], ["O", 0.1439, 0.1323, 0.7056], ["O", 0.566, 0.8103, 0.6999], ["Hf", 0.2994, 0.2553, 0.6833], ["Hf", 0.7383, 0.4053, 0.7752], ["O", 0.8095, 0.1158, 0.8018], ["O", 0.4914, 0.0133, 0.962], ["O", 0.0169, 0.3077, 0.8652], ["N", 0.6672, 0.1536, 0.6983], ["O", 0.9479, 0.4943, 0.8536], ["O", 0.3061, 0.3154, 0.913], ["O", 0.7272, 0.4925, 0.7411], ["Al", 0.9669, 0.0067, 0.8859], ["N", 0.0213, 0.1513, 0.9135], ["O", 0.3546, 0.8355, 0.9051], ["Hf", 0.8559, 0.3454, 0.6708], ["O", 0.6387, 0.5513, 0.9023], ["O", 0.3432, 0.3034, 0.8403], ["Al", 0.4998, 0.0928, 0.7263], ["N", 0.8972, 0.3547, 0.7596], ["O", 0.3434, 0.6329, 0.6487], ["O", 0.3069, 0.6659, 0.9589], ["O", 0.8562, 0.8421, 0.8109], ["N", 0.1209, 0.4706, 0.8123], ["Al", 0.721, 0.5381, 0.6632], ["Hf", 0.3113, 0.9064, 0.8212], ["Al", 0.4987, 0.1679, 0.9464], ["O", 0.5663, 0.3681, 0.7952], ["Al", 0.0539, 0.5931, 0.8206], ["O", 0.384, 0.5144, 0.8099], ["N", 0.4117, 0.1485, 0.6962], ["Hf", 0.6805, 0.6878, 0.9313], ["Al", 0.0362, 0.3194, 0.903], ["O", 0.4819, 0.6851, 0.9144], ["N", 0.8174, 0.1682, 0.6484], ["Al", 0.0086, 0.7596, 0.6694], ["O", 0.2058, 0.3203, 0.9619], ["O", 0.6695, 0.3055, 0.9585], ["O", 0.1857, 0.8322, 0.6885], ["O", 0.0786, 0.045, 0.8557], ["Al", 0.2347, 0.7764, 0.7191], ["Hf", 0.8473, 0.0252, 0.9375], ["O", 0.6487, 0.8312, 0.6468], ["N", 0.1985, 0.7324, 0.7918], ["O", 0.1547, 0.481, 0.9205], ["O", 0.8566, 0.6827, 0.6428], ["O", 0.383, 0.9179, 0.7327], ["O", 0.2992, 0.554, 0.8682], ["O", 0.5548, 0.5228, 0.6445], ["O", 0.8278, 0.9937, 0.8625], ["O", 0.9704, 0.1418, 0.7513], ["Al", 0.0459, 0.4809, 0.7353], ["O", 0.6719, 0.9809, 0.7519], ["O", 0.8859, 0.5771, 0.6859], ["O", 0.8741, 0.3261, 0.9086], ["O", 0.9503, 0.8453, 0.6935], ["Hf", 0.205, 0.393, 0.8421], ["N", 0.6771, 0.99, 0.9137], ["O", 0.493, 0.9589, 0.8036], ["Al", 0.5495, 0.1823, 0.8728], ["O", 0.6398, 0.56, 0.8358], ["Hf", 0.1798, 0.4772, 0.6742], ["Hf", 0.9163, 0.0296, 0.8234], ["Hf", 0.9747, 0.9865, 0.7269], ["O", 0.3495, 0.1714, 0.9596], ["O", 0.0278, 0.4827, 0.6464], ["Al", 0.6717, 0.9879, 0.8737], ["O", 0.4869, 0.1303, 0.9099], ["Hf", 0.8163, 0.1782, 0.7322], ["O", 0.828, 0.6885, 0.9594], ["O", 0.9797, 0.4841, 0.9609], ["N", 0.0445, 0.6804, 0.9109], ["N", 0.9939, 0.3687, 0.7022], ["O", 0.623, 0.1769, 0.758], ["N", 0.1886, 0.4637, 0.7555], ["N", 0.3679, 0.0549, 0.86], ["O", 0.6794, 0.3624, 0.8705], ["O", 0.5102, 0.5412, 0.9595], ["O", 0.1853, 0.0009, 0.9155], ["Al", 0.2537, 0.1162, 0.8415], ["O", 0.5213, 0.8482, 0.8598], ["Al", 0.3191, 0.981, 0.8969], ["Hf", 0.5054, 0.868, 0.9359], ["O", 0.4572, 0.6747, 0.7523], ["Al", 0.1879, 0.1661, 0.9358], ["Al", 0.5563, 0.1865, 0.6714], ["O", 0.7635, 0.8011, 0.7366], ["Al", 0.4024, 0.7195, 0.8817], ["N", 0.3535, 0.4652, 0.6961], ["Al", 0.4841, 0.4319, 0.8179], ["Al", 0.6983, 0.531, 0.8696], ["Al", 0.3301, 0.5461, 0.729], ["Al", 0.8366, 0.3307, 0.9454], ["O", 0.0347, 0.0165, 0.961], ["O", 0.3054, 0.1457, 0.6469], ["O", 0.844, 0.0392, 0.7028], ["O", 0.0041, 0.8397, 0.7507], ["Al", 0.6409, 0.0512, 0.7839], ["O", 0.2364, 0.0222, 0.8092], ["O", 0.1348, 0.7786, 0.9625], ["Hf", 0.3329, 0.4777, 0.9328], ["N", 0.8632, 0.86, 0.9136], ["Hf", 0.2971, 0.6105, 0.7876], ["Hf", 0.5207, 0.6463, 0.6732], ["Hf", 0.8331, 0.6746, 0.7216], ["Al", 0.6125, 0.815, 0.7373], ["Al", 0.0483, 0.7297, 0.7721], ["O", 0.8444, 0.1868, 0.9619], ["O", 0.0914, 0.2082, 0.8117], ["Al", 0.1292, 0.6219, 0.9392], ["O", 0.468, 0.0214, 0.6496], ["N", 0.6753, 0.3527, 0.6519], ["Al", 0.0125, 0.657, 0.8728], ["O", 0.25, 0.6284, 0.7079], ["O", 0.869, 0.6762, 0.8604], ["O", 0.1411, 0.8724, 0.6422], ["O", 0.1495, 0.7419, 0.8472], ["O", 0.664, 0.8467, 0.9609], ["Al", 0.8392, 0.3294, 0.8697], ["Hf", 0.699, 1.0, 0.675], ["Al", 0.8205, 0.6778, 0.8225], ["O", 0.1885, 0.3246, 0.6499], ["O", 0.6923, 0.1525, 0.8634], ["O", 0.6678, 0.6101, 0.692], ["Al", 0.292, 0.9871, 0.6666]]}, "definitions": "The barrier for holes is the channel's valence edge less the insulator's, and that for electrons is the insulator's conduction edge less the channel's. By our own rule, the glass's valence edge passes over one filled level for every 20 anions, which in oxides usually puts it 0.2 to 0.7 eV under the highest, and with nitrogen can put it further. Its conduction edge passes over up to as many empty levels that are spread over fewer than ten atoms.", "run_times": ["r²SCAN and HSE06 on the channel's crystal (4 atoms): 11 s on 16 vCPUs (Intel Xeon).", "melt, quench and vibrations of the glass with PET-MAD, 6 runs (115 atoms): 997 to 3,422 s each on 4 vCPUs (AMD EPYC, Intel Xeon).", "r²SCAN relaxation of the glass in the DFT code, 6 runs (115 atoms): 173 to 514 s each on 16 vCPUs (AMD EPYC, Intel Xeon).", "levels of the glass in the DFT code, once with HSE06 and twice with dielectric-dependent PBE0, 6 runs (115 atoms): 279 to 672 s each on 16 vCPUs (AMD EPYC, Intel Xeon).", "melt and quench of the insulator on the channel with PET-MAD, 10 runs (296 atoms): 812 to 3,243 s each on 16 vCPUs (AMD EPYC, Intel Xeon).", "r²SCAN relaxation of the stack in the DFT code, 10 runs (386 atoms): 370 to 688 s each on 16 vCPUs (AMD EPYC, Intel Xeon)."]}